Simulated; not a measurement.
{"formula": "HfZrRuIr", "space_group": "F-43m", "property": "relaxed structure and formation energy", "method": {"name": "r²SCAN", "program": "dft", "known_error": "On alloys and other crystals with few anions or none in our tests, it missed measured formation enthalpies by 0.05 eV per atom and volumes by 1.5% on average. Its competing phases and elements may have used any of our builds. Put on one zero, their energies agreed within 0.13 meV per atom in nine of ten, but about one magnetic run in fifty ended in another state."}, "notes": ["A learned potential took the relaxation's first steps, and DFT finished it. No distortion of lower symmetry was looked for, except any that an order of spins or orbitals brings, so the crystal may be unstable against one.", "The values with spin–orbit coupling rest on a further run, with no atom moved and the spins started along c. All the others leave it out.", "The hull is built from a list of measured and predicted phases of these elements, in the same method. Most of those were relaxed by a learned potential and then loosely by DFT, which in a few left the potential's cell as it was.", "In our tests the cohesive energies of 22 transition metals missed by 0.4 eV per atom on average, and a compound carries its elements' errors in proportion.", "The states at the Fermi level are averaged over about 0.1 eV.", "Our list of phases has no other structure of this formula, so none was compared.", "The magnetic orders were compared without spin–orbit coupling, which is strong on Ru, and can change which is lowest.", "r²SCAN can give a metal moments that are too large, or that the real one lacks, and can choose the wrong order."], "structure": {"cell": {"a": 6.528}, "sites": [["Hf", "4a", 0, 0, 0], ["Zr", "4b", 0.5, 0.5, 0.5], ["Ru", "4c", 0.25, 0.25, 0.25], ["Ir", "4d", 0.75, 0.75, 0.75]], "relaxed_in": "r²SCAN", "before_relaxation": {"source": "a calculated one from the Alexandria database", "space_group": "F-43m", "cell": {"a": 6.551}, "sites": [["Hf", "4a", 0, 0, 0], ["Zr", "4b", 0.5, 0.5, 0.5], ["Ru", "4c", 0.25, 0.25, 0.25], ["Ir", "4d", 0.75, 0.75, 0.75]]}}, "values": {"formation_energy_eV_per_atom": -0.838, "energy_above_hull_meV_per_atom": 80, "cohesive_energy_eV_per_atom": 7.21, "band_gap_eV": 0.0, "states_at_fermi_level_per_eV_per_atom": 0.53, "unenhanced_sommerfeld_coefficient_mJ_per_K2_per_mol_of_atoms": 1.26, "density_g_per_cm3": 13.44, "volume_Å3_per_atom": 17.39, "magnetic_order": "ferromagnetic", "kind_of_order_is_decided_in_this_method": true, "net_moment_μB_per_formula_unit": 0.66, "formation_energy_with_spin_orbit_eV_per_atom": -0.841, "band_gap_with_spin_orbit_eV": 0.0, "states_at_fermi_level_with_spin_orbit_per_eV_per_atom": 0.52, "dimensions_of_bonding": 3, "is_polar": false, "nearest_neighbours_Å": {"Hf–Ir": 2.83, "Hf–Ru": 2.83, "Zr–Ru": 2.83}, "neighbours": {"Hf": "4 Ru at 2.83 Å, 4 Ir at 2.83 Å and 6 Zr at 3.26 Å", "Zr": "4 Ru at 2.83 Å, 4 Ir at 2.83 Å and 6 Hf at 3.26 Å", "Ru": "4 Hf at 2.83 Å, 4 Zr at 2.83 Å and 6 Ir at 3.26 Å", "Ir": "4 Hf at 2.83 Å, 4 Zr at 2.83 Å and 6 Ru at 3.26 Å"}, "lowest_mixture_of_other_formulas": [{"formula": "HfRu", "space_group": "Pm-3m", "share_of_atoms": 0.5, "formation_energy_eV_per_atom": -0.864, "structure_is_from": "the Materials Project"}, {"formula": "ZrIr", "space_group": "Cmcm", "share_of_atoms": 0.5, "formation_energy_eV_per_atom": -0.972, "structure_is_from": "the Materials Project"}], "energy_above_that_mixture_meV_per_atom": 80}, "notes_on_the_results": {"notes": ["The formation energy is relative to hcp Hf, ω-Zr (lower in r²SCAN than its usual form), hcp Ru and fcc Ir."]}, "run_times": {"relaxation_and_ground_state": ["The learned potential PET-MAD, first guess at the structure, which DFT may not use (4 atoms): 14 s on 4 vCPUs (AMD EPYC).", "r²SCAN single point, 8 runs: from 4 s (4 atoms, 8×8×8 k-mesh, light settings) to 33 s (16 atoms, 128 k-points, spin-polarised, light settings) on 4 vCPUs (AMD EPYC), summing to 2.2 min.", "r²SCAN single point, 2 runs (8 atoms, 1,728 k-points, spin-polarised): 37 to 47 s each on 16 vCPUs (AMD EPYC).", "r²SCAN relaxation (4 atoms, 8×8×8 k-mesh, spin-polarised, 4 steps): 15 s on 4 vCPUs (AMD EPYC).", "r²SCAN relaxation, 2 runs (4 atoms, spin-polarised, 4 steps): 17 s (15×15×15 k-mesh) and 22 s (3,456 k-points) on 16 vCPUs (AMD EPYC).", "r²SCAN single point, 2 runs (8 atoms, 256 k-points, spin-polarised, light settings): 37 to 46 s each on 4 vCPUs (AMD EPYC).", "r²SCAN single point with band energies (4 atoms, 3,456 k-points, bands at 108 k-points, spin-polarised): 31 s on 4 vCPUs (AMD EPYC).", "r²SCAN single point with density of states (4 atoms, 2,000 k-points, spin-polarised): 21 s on 4 vCPUs (AMD EPYC).", "r²SCAN+SOC single point with density of states (4 atoms, 2,000 k-points): 65 s on 16 vCPUs (AMD EPYC).", "Together these used 70 vCPU-minutes."]}}